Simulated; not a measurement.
{"formula": "KMnVS3", "space_group": "Cmcm", "property": "magnetocrystalline anisotropy and orbital moments", "method": {"name": "r²SCAN with spin–orbit coupling, in the projected form, by second variation, without the spins' canting", "program": "dft", "known_error": "Our tests hardly cover such a crystal, and so don't give its error. r²SCAN has no unique form for spins that can tilt. On 60 random magnets with small cells, in the DFT code but with older PAW data and coarser k-meshes, the spin–orbit part in its multicollinear form, which we trust less, differed from the projected form's by a median of 21%, and had the other sign for 6."}, "notes": ["These values belong to the calculated collinear order, which may well not be the real one, and another order would have others.", "The anisotropy is for 0 K, and includes the dipolar energy. We haven't tested the orbital moments against measurements.", "The remaining notes are on the crystal's structure and ground state.", "r²SCAN can choose the wrong magnetic order, or give one to a crystal that really has none."], "caution": "Some of these results are doubtful; see the notes after them.", "structure": {"cell": {"a": 3.714, "b": 14.333, "c": 9.546}, "sites": [["K", "4c", 0, 0.2529, 0.25], ["Mn", "4c", 0, 0.5308, 0.25], ["V", "4a", 0, 0, 0], ["S", "4c", 0, 0.9348, 0.25], ["S", "8f", 0, 0.3858, 0.5476]], "relaxed_in": "r²SCAN", "starting_structure": "a calculated one from the Alexandria database"}, "values": {"anisotropy_constant_MJ_per_m3": 0.034, "anisotropy_energy_meV_per_magnetic_atom": 0.014, "easy_axis": "[0.05 1 −0.01]", "hard_axis": "[1 0 0.55]", "direction_is_clear_of_the_known_error": false, "orbital_moments_μB": {"spins along [0.05 1 −0.01]": {"Mn": 0.008, "V": -0.023}, "spins along [1 0 −0.27]": {"Mn": 0.007, "V": -0.026}}}, "ground_state": {"method": "r²SCAN", "program": "dft", "energy_above_hull_meV_per_atom": 61, "magnetic_order": "antiferromagnetic"}, "notes_on_the_results": {"notes": ["In the calculated order, spins are opposed in half of the Mn–V pairs at 3.06 Å and in all of the Mn–Mn pairs at 3.71 Å. The real crystal's pattern can be another.", "These values may be far off, even in sign, since it is an insulator whose V has 2 of one spin's d orbitals, and none of the other's, over 80% full.", "Spin–orbit coupling is added to the collinear state by second variation. In r²SCAN the spin moments within atomic spheres are Mn ±3.65, V ±1.79 μB. The magnetic atoms are taken to be those of Mn and V. Without spin–orbit coupling, and on a rough k-mesh, the gap is about 0.2 eV.", "The easiest direction comes out as [0.05 1 −0.01]. Spins along [1 0 −0.27] cost 0.0136 meV per magnetic atom more, and along [1 0 0.55], the hardest, 0.0892. The barrier between the first two is K = 0.0342 MJ/m³, to within about 0.0002 from the k-points and their smearing. K is less than semilocal functionals usually miss by in an insulator, so which direction is easier isn't settled. The order has less symmetry than the crystal, and this is for the domain whose spins are reversed by the shortest step along [1 −1 0] and kept by that along [110].", "In meV per magnetic atom, the energy along [1 0 −0.27] less that along [0.05 1 −0.01] is made of +0.0296 from spin–orbit coupling in second variation and −0.0160 from the dipolar fields between the atoms (without a sample's shape). Half the change in each element's spin–orbit energy is K +0.0001, Mn −0.0031, V +0.0081, S +0.0240. That splits what two elements cause together equally between them, and would add up to the first part if second order were exact.", "Orbital moments are means over a site's atoms, projected on orthogonalised (Löwdin) atomic orbitals, in second variation, and positive where parallel to the atom's spin.", "The dipolar part is summed over the spin density of the run without spin–orbit coupling. It leaves out each atom's field on itself, taking an atom to be all the points that lie nearest to it. With touching spheres as the atoms, it would be −0.0146 meV per magnetic atom, in place of −0.0160.", "In its projected form, r²SCAN sees the spin density only along the direction that is being tested, so a tilt of the spins away from that direction has no exchange field. Symmetry lets the spins cant when they lie along some of these directions. The projected form leaves out the energy of that canting, which can exceed the whole anisotropy, and reverse its sign. Second variation in the multicollinear form, which includes canting but can also give an ion a false anisotropy, above all one of spin ½, would make the whole energy along [1 0 −0.27] less that along [0.05 1 −0.01] +0.0265 meV per magnetic atom, in place of +0.0136.", "The finest k-mesh has 256 points, with a smearing of 0.05 eV. The directions are compared by their free energies at that smearing. The PAW data and the cutoff, of 528 eV, are the defaults of the DFT code.", "The remaining notes are on the crystal's structure and ground state.", "In its magnetic order, a distortion strains the crystal by up to 0.7% and shifts atoms by up to 0.04 Å, which is averaged out in the structure that is given.", "Calculated moments can open a gap as narrow as this crystal's in one that is really a metal, as r²SCAN's do in TaSe₂, though a real gap may also be wider."]}, "run_times": {"this_property": ["r²SCAN single point (24 atoms, 32 k-points, spin-polarised): 53 s on 8 vCPUs (Intel Xeon).", "NumPy and SciPy, dipolar sum over the spin density: 19 s on 8 vCPUs (Intel Xeon).", "r²SCAN single point with force-theorem magnetic anisotropy, continued from the converged state, 3 runs (24 atoms, 32 k-points, spin-polarised): from 2.3 min to 11 min (256-point k-mesh for the non-self-consistent bands) on 8 vCPUs (Intel Xeon), summing to 25 min.", "Together these used 3.4 vCPU-hours."]}}